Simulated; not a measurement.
{"material": "amorphous Si₀.₈Nd₀.₂O₁.₉ on GaN", "family": "amorphous insulators on GaN and silicon carbide", "design": {"channel": "GaN", "host": "Si", "guest": "Nd", "share": 0.2, "nitrogen": 0}, "what": "one periodic stack of amorphous Si₀.₈Nd₀.₂O₁.₉ and GaN(0001), with two interfaces", "formula": "Ga120Nd8H18N120O85Si32", "method": "Quenched from the melt with the learned potential PET-MAD, and partly relaxed in r²SCAN (our DFT code) with the channel's inner planes held. The barriers use this stack's line-up, HSE06 edges for the channel, and dielectric-dependent PBE0 edges for the vibrating glass. The channel is two mirrored halves, whose backs are capped with hydrogen and face each other across a gap.", "check_against_measurements": {"summary": "Barriers for holes were compared with 18 photoemission values from three groups, mostly of simple oxides on GaN. A change of insulator within one group's values was 0.63 eV off, against 1.03 eV for predicting no change, but among the metal oxides alone it was hardly better than predicting no change. Barriers for electrons failed the same check (1.6 eV off, no better than no change), and oxynitrides, the interface's own dipole and the other properties are unchecked.", "properties": {"barrier for holes": {"bar": "missed, with an error in a change of 0.63 eV, where 0.5 was allowed and predicting no change gives 1.03", "least_change_taken_as_resolved": "0.65 eV"}}, "failed": {"barrier for electrons": "an error in a change of 1.63 eV, against a bar of 0.50 and 1.60 for predicting no change"}}, "known_limit": "Against 12 measured cases on GaN and SiC, ten of this method's conduction edges were within about 0.8 eV, as often high as low. MgO's was about 3 eV too low, and that of an oxide of Al and Ti 1.5 eV too high. So a change in the barrier for electrons between insulators was no better than predicting none. Where our DFT code holds a lanthanide's 4f shell in the core, it uses pslibrary's PAW files with an added f projector. That projector was set by agreement with VASP, so a repeat in VASP isn't wholly independent.", "caveats": ["The learned potential treated Nd as La. DFT has Nd with its 4f shell in the core, so the edges leave out any 4f levels.", "By our own rule, a cell is partly crystallised if its cations' strongest Bragg peak is over half a perfect crystal's. Glassy ones have 0.15 to 0.4 of it, and some lie between.", "The hybrid's gaps of these glasses can miss those of real films by about 2 eV either way. Silica's is 9.9 eV against a measured 8.9 (Afanas'ev and Stesmans, 2000), and MgO's barriers on GaN are 2.3 eV for holes and 0.1 for electrons, against a measured 1.2 and 2.8 (Supardan and colleagues, 2019)."], "against_photoemission": "This very pair wasn't compared. In the check's SiO₂ on GaN, the barrier for holes is within 0.1 eV of the median of 2 series of measurements (whose values span 1.2 eV). This design may miss by another amount.", "quench_ps": 13.8, "partly_crystallised": false, "strongest_bragg_peak_of_the_cations": 0.265, "barriers_ev": {"electrons": 4.216, "holes": 0.572}, "r2scan_gap_at_one_k_point_ev": 0.75, "largest_force_left_ev_angstrom": 0.175, "structure_from_learned_potential": {"lattice_angstrom": [[9.567, 5.524, 0.0], [-9.567, 5.524, 0.0], [0.0, 0.0, 48.716]], "sites_fractional": [["Ga", 0.0009, 0.4997, 0.5761], ["Ga", 0.1723, 0.8346, 0.5776], ["Ga", 0.0047, 0.9999, 0.5767], ["Ga", 0.1632, 0.3334, 0.5756], ["Ga", 0.3396, 0.6777, 0.5758], ["Ga", 0.3308, 0.1636, 0.5746], ["Ga", 0.4957, 0.4943, 0.569], ["Ga", 0.6814, 0.8271, 0.5735], ["Ga", 0.4973, 0.9863, 0.574], ["Ga", 0.667, 0.3356, 0.5769], ["Ga", 0.8319, 0.6716, 0.5737], ["Ga", 0.8406, 0.173, 0.5784], ["N", 0.1685, 0.6685, 0.5633], ["N", 0.3384, 0.9984, 0.5625], ["N", 0.1638, 0.1667, 0.5622], ["N", 0.3334, 0.5048, 0.5638], ["N", 0.5161, 0.8327, 0.5614], ["N", 0.4973, 0.329, 0.562], ["N", 0.6607, 0.6565, 0.5595], ["N", 0.8393, 0.0031, 0.5645], ["N", 0.6658, 0.1636, 0.5658], ["N", 0.8338, 0.5039, 0.5635], ["N", 0.0056, 0.8353, 0.563], ["N", 0.9985, 0.3339, 0.5612], ["Ga", 0.1659, 0.6668, 0.523], ["Ga", 0.3334, 0.9992, 0.5224], ["Ga", 0.1655, 0.1665, 0.5224], ["Ga", 0.3314, 0.5006, 0.5222], ["Ga", 0.5018, 0.833, 0.5216], ["Ga", 0.4999, 0.3312, 0.5216], ["Ga", 0.6668, 0.6664, 0.5202], ["Ga", 0.8353, 0.0021, 0.5231], ["Ga", 0.6675, 0.1665, 0.5236], ["Ga", 0.834, 0.5004, 0.5229], ["Ga", 0.0019, 0.8345, 0.5227], ["Ga", 0.9994, 0.3333, 0.5223], ["N", 0.0, 0.5, 0.5095], ["N", 0.1667, 0.8333, 0.5095], ["N", 0.0, 0.0, 0.5095], ["N", 0.1667, 0.3333, 0.5095], ["N", 0.3333, 0.6667, 0.5095], ["N", 0.3333, 0.1667, 0.5095], ["N", 0.5, 0.5, 0.5095], ["N", 0.6667, 0.8333, 0.5095], ["N", 0.5, 0.0, 0.5095], ["N", 0.6667, 0.3333, 0.5095], ["N", 0.8333, 0.6667, 0.5095], ["N", 0.8333, 0.1667, 0.5095], ["Ga", 0.0, 0.5, 0.4693], ["Ga", 0.1667, 0.8333, 0.4693], ["Ga", 0.0, 0.0, 0.4693], ["Ga", 0.1667, 0.3333, 0.4693], ["Ga", 0.3333, 0.6667, 0.4693], ["Ga", 0.3333, 0.1667, 0.4693], ["Ga", 0.5, 0.5, 0.4693], ["Ga", 0.6667, 0.8333, 0.4693], ["Ga", 0.5, 0.0, 0.4693], ["Ga", 0.6667, 0.3333, 0.4693], ["Ga", 0.8333, 0.6667, 0.4693], ["Ga", 0.8333, 0.1667, 0.4693], ["N", 0.1667, 0.6667, 0.4562], ["N", 0.3333, 1.0, 0.4562], ["N", 0.1667, 0.1667, 0.4562], ["N", 0.3333, 0.5, 0.4562], ["N", 0.5, 0.8333, 0.4562], ["N", 0.5, 0.3333, 0.4562], ["N", 0.6667, 0.6667, 0.4562], ["N", 0.8333, 1.0, 0.4562], ["N", 0.6667, 0.1667, 0.4562], ["N", 0.8333, 0.5, 0.4562], ["N", 0.0, 0.8333, 0.4562], ["N", 1.0, 0.3333, 0.4562], ["Ga", 0.1667, 0.6667, 0.416], ["Ga", 0.3333, 1.0, 0.416], ["Ga", 0.1667, 0.1667, 0.416], ["Ga", 0.3333, 0.5, 0.416], ["Ga", 0.5, 0.8333, 0.416], ["Ga", 0.5, 0.3333, 0.416], ["Ga", 0.6667, 0.6667, 0.416], ["Ga", 0.8333, 1.0, 0.416], ["Ga", 0.6667, 0.1667, 0.416], ["Ga", 0.8333, 0.5, 0.416], ["Ga", 0.0, 0.8333, 0.416], ["Ga", 1.0, 0.3333, 0.416], ["N", 0.0, 0.5, 0.4029], ["N", 0.1667, 0.8333, 0.4029], ["N", 0.0, 0.0, 0.4029], ["N", 0.1667, 0.3333, 0.4029], ["N", 0.3333, 0.6667, 0.4029], ["N", 0.3333, 0.1667, 0.4029], ["N", 0.5, 0.5, 0.4029], ["N", 0.6667, 0.8333, 0.4029], ["N", 0.5, 0.0, 0.4029], ["N", 0.6667, 0.3333, 0.4029], ["N", 0.8333, 0.6667, 0.4029], ["N", 0.8333, 0.1667, 0.4029], ["Ga", 0.0, 0.5, 0.3627], ["Ga", 0.1667, 0.8333, 0.3627], ["Ga", 0.0, 0.0, 0.3627], ["Ga", 0.1667, 0.3333, 0.3627], ["Ga", 0.3333, 0.6667, 0.3627], ["Ga", 0.3333, 0.1667, 0.3627], ["Ga", 0.5, 0.5, 0.3627], ["Ga", 0.6667, 0.8333, 0.3627], ["Ga", 0.5, 0.0, 0.3627], ["Ga", 0.6667, 0.3333, 0.3627], ["Ga", 0.8333, 0.6667, 0.3627], ["Ga", 0.8333, 0.1667, 0.3627], ["N", 0.1667, 0.6667, 0.3495], ["N", 0.3333, 1.0, 0.3495], ["N", 0.1667, 0.1667, 0.3495], ["N", 0.3333, 0.5, 0.3495], ["N", 0.5, 0.8333, 0.3495], ["N", 0.5, 0.3333, 0.3495], ["N", 0.6667, 0.6667, 0.3495], ["N", 0.8333, 1.0, 0.3495], ["N", 0.6667, 0.1667, 0.3495], ["N", 0.8333, 0.5, 0.3495], ["N", 0.0, 0.8333, 0.3495], ["N", 1.0, 0.3333, 0.3495], ["H", 0.3333, 1.0, 0.3286], ["H", 0.1667, 0.1667, 0.3286], ["H", 0.3333, 0.5, 0.3286], ["H", 0.5, 0.8333, 0.3286], ["H", 0.6667, 0.6667, 0.3286], ["H", 0.6667, 0.1667, 0.3286], ["H", 0.8333, 0.5, 0.3286], ["H", 0.0, 0.8333, 0.3286], ["H", 1.0, 0.3333, 0.3286], ["Ga", 0.9966, 0.4998, 0.0002], ["Ga", 0.1637, 0.8322, 0.0026], ["Ga", 0.9995, 0.9997, 0.0002], ["Ga", 0.1684, 0.3326, 0.999], ["Ga", 0.3228, 0.6597, 0.9995], ["Ga", 0.3305, 0.1652, 0.9993], ["Ga", 0.4992, 0.4977, 0.9986], ["Ga", 0.6664, 0.8327, 0.0006], ["Ga", 0.4968, 0.996, 0.0044], ["Ga", 0.6615, 0.3251, 0.9996], ["Ga", 0.832, 0.6681, 0.0002], ["Ga", 0.8341, 0.1624, 0.0011], ["N", 0.1611, 0.6633, 0.0151], ["N", 0.3334, 0.0011, 0.0133], ["N", 0.1643, 0.1641, 0.0134], ["N", 0.3344, 0.5004, 0.0128], ["N", 0.4951, 0.8281, 0.0119], ["N", 0.4998, 0.3307, 0.0128], ["N", 0.6631, 0.6631, 0.013], ["N", 0.8325, 0.998, 0.0143], ["N", 0.6642, 0.1621, 0.0137], ["N", 0.8265, 0.4962, 0.0119], ["N", 0.9967, 0.8319, 0.014], ["N", 0.0006, 0.3339, 0.012], ["Ga", 0.1661, 0.6658, 0.054], ["Ga", 0.3327, 0.001, 0.054], ["Ga", 0.1662, 0.1664, 0.0531], ["Ga", 0.3338, 0.4999, 0.0528], ["Ga", 0.4992, 0.8312, 0.0534], ["Ga", 0.5001, 0.3334, 0.0528], ["Ga", 0.6658, 0.6653, 0.0531], ["Ga", 0.8338, 0.9997, 0.0537], ["Ga", 0.6673, 0.1673, 0.054], ["Ga", 0.8326, 0.4999, 0.0529], ["Ga", 0.999, 0.8333, 0.0537], ["Ga", 0.0013, 0.3341, 0.0528], ["N", 0.0, 0.5, 0.0664], ["N", 0.1667, 0.8333, 0.0664], ["N", 0.0, 0.0, 0.0664], ["N", 0.1667, 0.3333, 0.0664], ["N", 0.3333, 0.6667, 0.0664], ["N", 0.3333, 0.1667, 0.0664], ["N", 0.5, 0.5, 0.0664], ["N", 0.6667, 0.8333, 0.0664], ["N", 0.5, 0.0, 0.0664], ["N", 0.6667, 0.3333, 0.0664], ["N", 0.8333, 0.6667, 0.0664], ["N", 0.8333, 0.1667, 0.0664], ["Ga", 0.0, 0.5, 0.1066], ["Ga", 0.1667, 0.8333, 0.1066], ["Ga", 0.0, 0.0, 0.1066], ["Ga", 0.1667, 0.3333, 0.1066], ["Ga", 0.3333, 0.6667, 0.1066], ["Ga", 0.3333, 0.1667, 0.1066], ["Ga", 0.5, 0.5, 0.1066], ["Ga", 0.6667, 0.8333, 0.1066], ["Ga", 0.5, 0.0, 0.1066], ["Ga", 0.6667, 0.3333, 0.1066], ["Ga", 0.8333, 0.6667, 0.1066], ["Ga", 0.8333, 0.1667, 0.1066], ["N", 0.1667, 0.6667, 0.1198], ["N", 0.3333, 1.0, 0.1198], ["N", 0.1667, 0.1667, 0.1198], ["N", 0.3333, 0.5, 0.1198], ["N", 0.5, 0.8333, 0.1198], ["N", 0.5, 0.3333, 0.1198], ["N", 0.6667, 0.6667, 0.1198], ["N", 0.8333, 1.0, 0.1198], ["N", 0.6667, 0.1667, 0.1198], ["N", 0.8333, 0.5, 0.1198], ["N", 0.0, 0.8333, 0.1198], ["N", 1.0, 0.3333, 0.1198], ["Ga", 0.1667, 0.6667, 0.1599], ["Ga", 0.3333, 1.0, 0.1599], ["Ga", 0.1667, 0.1667, 0.1599], ["Ga", 0.3333, 0.5, 0.1599], ["Ga", 0.5, 0.8333, 0.1599], ["Ga", 0.5, 0.3333, 0.1599], ["Ga", 0.6667, 0.6667, 0.1599], ["Ga", 0.8333, 1.0, 0.1599], ["Ga", 0.6667, 0.1667, 0.1599], ["Ga", 0.8333, 0.5, 0.1599], ["Ga", 0.0, 0.8333, 0.1599], ["Ga", 1.0, 0.3333, 0.1599], ["N", 0.0, 0.5, 0.1731], ["N", 0.1667, 0.8333, 0.1731], ["N", 0.0, 0.0, 0.1731], ["N", 0.1667, 0.3333, 0.1731], ["N", 0.3333, 0.6667, 0.1731], ["N", 0.3333, 0.1667, 0.1731], ["N", 0.5, 0.5, 0.1731], ["N", 0.6667, 0.8333, 0.1731], ["N", 0.5, 0.0, 0.1731], ["N", 0.6667, 0.3333, 0.1731], ["N", 0.8333, 0.6667, 0.1731], ["N", 0.8333, 0.1667, 0.1731], ["Ga", 0.0, 0.5, 0.2132], ["Ga", 0.1667, 0.8333, 0.2132], ["Ga", 0.0, 0.0, 0.2132], ["Ga", 0.1667, 0.3333, 0.2132], ["Ga", 0.3333, 0.6667, 0.2132], ["Ga", 0.3333, 0.1667, 0.2132], ["Ga", 0.5, 0.5, 0.2132], ["Ga", 0.6667, 0.8333, 0.2132], ["Ga", 0.5, 0.0, 0.2132], ["Ga", 0.6667, 0.3333, 0.2132], ["Ga", 0.8333, 0.6667, 0.2132], ["Ga", 0.8333, 0.1667, 0.2132], ["N", 0.1667, 0.6667, 0.2264], ["N", 0.3333, 1.0, 0.2264], ["N", 0.1667, 0.1667, 0.2264], ["N", 0.3333, 0.5, 0.2264], ["N", 0.5, 0.8333, 0.2264], ["N", 0.5, 0.3333, 0.2264], ["N", 0.6667, 0.6667, 0.2264], ["N", 0.8333, 1.0, 0.2264], ["N", 0.6667, 0.1667, 0.2264], ["N", 0.8333, 0.5, 0.2264], ["N", 0.0, 0.8333, 0.2264], ["N", 1.0, 0.3333, 0.2264], ["H", 0.3333, 1.0, 0.2473], ["H", 0.1667, 0.1667, 0.2473], ["H", 0.3333, 0.5, 0.2473], ["H", 0.5, 0.8333, 0.2473], ["H", 0.6667, 0.6667, 0.2473], ["H", 0.6667, 0.1667, 0.2473], ["H", 0.8333, 0.5, 0.2473], ["H", 0.0, 0.8333, 0.2473], ["H", 1.0, 0.3333, 0.2473], ["O", 0.9944, 0.4734, 0.6126], ["O", 0.9637, 0.2991, 0.7286], ["O", 0.1579, 0.4345, 0.7647], ["O", 0.6791, 0.986, 0.7947], ["O", 0.6434, 0.7134, 0.8255], ["Si", 0.8965, 0.6121, 0.6668], ["O", 0.8805, 0.1971, 0.6151], ["O", 0.4452, 0.9063, 0.6558], ["O", 0.2686, 0.6456, 0.9636], ["O", 0.8274, 0.846, 0.9188], ["O", 0.0277, 0.5969, 0.6741], ["Nd", 0.4677, 0.3761, 0.7716], ["O", 0.1854, 0.8776, 0.6139], ["O", 0.3599, 0.1496, 0.7752], ["Si", 0.1323, 0.5357, 0.6707], ["O", 0.5338, 0.952, 0.7516], ["Si", 0.4509, 0.948, 0.6886], ["Si", 0.5493, 0.6122, 0.719], ["Si", 0.5018, 0.8914, 0.9218], ["O", 0.202, 0.3307, 0.9626], ["Si", 0.3712, 0.1685, 0.6762], ["O", 0.9397, 0.6205, 0.7358], ["O", 0.3348, 0.3864, 0.8112], ["O", 0.9944, 0.5413, 0.9624], ["O", 0.9064, 0.6602, 0.7881], ["O", 0.6281, 0.4897, 0.8024], ["O", 0.7631, 0.8134, 0.6528], ["O", 0.0698, 0.5315, 0.8361], ["Si", 0.3513, 0.0752, 0.8043], ["Si", 0.8768, 0.8222, 0.6309], ["O", 0.7923, 0.7753, 0.6015], ["O", 0.5079, 0.7164, 0.6376], ["Si", 0.5784, 0.7686, 0.8484], ["Si", 0.7442, 0.8891, 0.8973], ["O", 0.3257, 0.3201, 0.9179], ["O", 0.1719, 0.8244, 0.9658], ["Si", 0.7833, 0.3119, 0.8877], ["O", 0.5229, 0.4662, 0.8511], ["O", 0.6528, 0.367, 0.6122], ["Nd", 0.2535, 0.5514, 0.8091], ["O", 0.2898, 0.1529, 0.6104], ["O", 0.2333, 0.0443, 0.6589], ["O", 0.4863, 0.2792, 0.6545], ["Si", 0.8304, 0.8406, 0.9526], ["Si", 0.7028, 0.1698, 0.9471], ["O", 0.4861, 0.4633, 0.9608], ["O", 0.5549, 0.6237, 0.6856], ["O", 0.9352, 0.4577, 0.8853], ["O", 0.2473, 0.635, 0.6478], ["O", 0.4083, 0.4958, 0.7333], ["Si", 0.9851, 0.3426, 0.7599], ["Si", 0.1915, 0.0133, 0.6273], ["Nd", 0.7955, 0.4994, 0.9316], ["Si", 0.622, 0.4075, 0.6417], ["O", 0.3805, 0.9022, 0.9043], ["Si", 0.6615, 0.5728, 0.8308], ["O", 0.5513, 0.0188, 0.9462], ["O", 0.181, 0.4812, 0.8818], ["O", 0.6905, 0.8338, 0.9637], ["Nd", 0.3975, 0.5424, 0.8943], ["O", 0.0712, 0.1056, 0.74], ["O", 0.8983, 0.8353, 0.7365], ["Nd", 0.0266, 0.7425, 0.8263], ["O", 0.6775, 0.2953, 0.9611], ["O", 0.8888, 0.101, 0.8287], ["Nd", 0.1652, 0.3021, 0.7148], ["O", 0.1579, 0.7148, 0.8716], ["O", 0.8155, 0.1519, 0.9642], ["O", 0.6816, 0.3732, 0.8936], ["Nd", 0.2901, 0.6741, 0.7391], ["Si", 0.7898, 0.0704, 0.8548], ["Si", 0.847, 0.0664, 0.7963], ["O", 0.1632, 0.932, 0.8943], ["O", 0.8252, 0.6913, 0.9609], ["Si", 0.3841, 0.3279, 0.8374], ["O", 0.1292, 0.6942, 0.9213], ["Si", 0.5187, 0.9246, 0.7853], ["O", 0.8653, 0.0189, 0.8784], ["O", 0.204, 0.9582, 0.8161], ["O", 0.1411, 0.673, 0.7739], ["Si", 0.9252, 0.9817, 0.749], ["O", 0.1564, 0.3549, 0.612], ["O", 0.4206, 0.2099, 0.8264], ["O", 0.3827, 0.8021, 0.6056], ["O", 0.6002, 0.5442, 0.6376], ["O", 0.6042, 0.9776, 0.6998], ["O", 0.333, 0.1826, 0.9622], ["O", 0.9268, 0.7134, 0.6395], ["O", 0.7594, 0.4618, 0.661], ["Si", 0.6052, 0.6731, 0.6547], ["O", 0.9222, 0.2146, 0.7817], ["Si", 0.0157, 0.347, 0.6247], ["O", 0.5625, 0.7592, 0.7293], ["Si", 0.2125, 0.8194, 0.8984], ["O", 0.268, 0.2686, 0.8617], ["O", 0.8084, 0.6292, 0.8457], ["Si", 0.6329, 0.9309, 0.7294], ["O", 0.3221, 0.2456, 0.6964], ["O", 0.018, 0.9747, 0.6212], ["O", 0.0453, 0.3757, 0.6576], ["O", 0.3279, 0.8246, 0.7053], ["O", 0.4211, 0.7564, 0.7877], ["Nd", 0.1488, 0.1245, 0.8949], ["Si", 0.1491, 0.6786, 0.9539], ["O", 0.4484, 0.0917, 0.6898], ["Si", 0.3377, 0.3244, 0.9513], ["O", 0.6768, 0.589, 0.73], ["Si", 0.9735, 0.5982, 0.7678], ["O", 0.4135, 0.6715, 0.8507], ["O", 0.6368, 0.9366, 0.8487], ["O", 0.7825, 0.2465, 0.9185], ["O", 0.8644, 0.6907, 0.6912], ["O", 0.9104, 0.4305, 0.77], ["O", 0.2031, 0.5295, 0.6986], ["O", 0.9746, 0.972, 0.9628], ["O", 0.6575, 0.9627, 0.9073], ["O", 0.773, 0.2012, 0.8647], ["Si", 0.3912, 0.7663, 0.6382], ["O", 0.4547, 0.7302, 0.9231], ["Si", 0.0882, 0.5406, 0.8691], ["Si", 0.8477, 0.6845, 0.7243], ["O", 0.6442, 0.7519, 0.8788], ["O", 0.4561, 0.0088, 0.8011], ["O", 0.7937, 0.9981, 0.7369], ["O", 0.9023, 0.9691, 0.7826]]}, "structure_after_r2scan": {"lattice_angstrom": [[9.567, 5.524, 0.0], [-9.567, 5.524, 0.0], [0.0, 0.0, 48.716]], "sites_fractional": [["Ga", 0.0012, 0.5006, 0.576], ["Ga", 0.1709, 0.8362, 0.5783], ["Ga", 0.0026, 0.0017, 0.5769], ["Ga", 0.1676, 0.3373, 0.5764], ["Ga", 0.3431, 0.6804, 0.5766], ["Ga", 0.3283, 0.1621, 0.5732], ["Ga", 0.5076, 0.4919, 0.5742], ["Ga", 0.6807, 0.8282, 0.5735], ["Ga", 0.4934, 0.9842, 0.5764], ["Ga", 0.6637, 0.3412, 0.5769], ["Ga", 0.8288, 0.6708, 0.5753], ["Ga", 0.8422, 0.176, 0.5794], ["N", 0.1708, 0.6701, 0.564], ["N", 0.3366, 0.9969, 0.5623], ["N", 0.1616, 0.168, 0.562], ["N", 0.3431, 0.5071, 0.5654], ["N", 0.5161, 0.8343, 0.5615], ["N", 0.4942, 0.3244, 0.5606], ["N", 0.6616, 0.657, 0.5599], ["N", 0.8379, 0.0057, 0.5643], ["N", 0.6643, 0.1665, 0.5678], ["N", 0.8344, 0.5048, 0.5634], ["N", 0.0028, 0.8349, 0.5635], ["N", 0.0006, 0.3357, 0.5614], ["Ga", 0.1666, 0.6673, 0.5234], ["Ga", 0.3336, 0.999, 0.5226], ["Ga", 0.165, 0.167, 0.5225], ["Ga", 0.3345, 0.5011, 0.5236], ["Ga", 0.502, 0.8333, 0.522], ["Ga", 0.4991, 0.3321, 0.5214], ["Ga", 0.6658, 0.6652, 0.5209], ["Ga", 0.8353, 0.0026, 0.5233], ["Ga", 0.6667, 0.1667, 0.5244], ["Ga", 0.834, 0.501, 0.5231], ["Ga", 0.0011, 0.834, 0.5232], ["Ga", 0.9999, 0.3334, 0.5226], ["N", 0.0, 0.5, 0.5095], ["N", 0.1667, 0.8333, 0.5095], ["N", 0.0, 0.0, 0.5095], ["N", 0.1667, 0.3333, 0.5095], ["N", 0.3333, 0.6667, 0.5095], ["N", 0.3333, 0.1667, 0.5095], ["N", 0.5, 0.5, 0.5095], ["N", 0.6667, 0.8333, 0.5095], ["N", 0.5, 0.0, 0.5095], ["N", 0.6667, 0.3333, 0.5095], ["N", 0.8333, 0.6667, 0.5095], ["N", 0.8333, 0.1667, 0.5095], ["Ga", 0.0, 0.5, 0.4693], ["Ga", 0.1667, 0.8333, 0.4693], ["Ga", 0.0, 0.0, 0.4693], ["Ga", 0.1667, 0.3333, 0.4693], ["Ga", 0.3333, 0.6667, 0.4693], ["Ga", 0.3333, 0.1667, 0.4693], ["Ga", 0.5, 0.5, 0.4693], ["Ga", 0.6667, 0.8333, 0.4693], ["Ga", 0.5, 0.0, 0.4693], ["Ga", 0.6667, 0.3333, 0.4693], ["Ga", 0.8333, 0.6667, 0.4693], ["Ga", 0.8333, 0.1667, 0.4693], ["N", 0.1667, 0.6667, 0.4562], ["N", 0.3333, 1.0, 0.4562], ["N", 0.1667, 0.1667, 0.4562], ["N", 0.3333, 0.5, 0.4562], ["N", 0.5, 0.8333, 0.4562], ["N", 0.5, 0.3333, 0.4562], ["N", 0.6667, 0.6667, 0.4562], ["N", 0.8333, 1.0, 0.4562], ["N", 0.6667, 0.1667, 0.4562], ["N", 0.8333, 0.5, 0.4562], ["N", 0.0, 0.8333, 0.4562], ["N", 1.0, 0.3333, 0.4562], ["Ga", 0.1667, 0.6667, 0.416], ["Ga", 0.3333, 1.0, 0.416], ["Ga", 0.1667, 0.1667, 0.416], ["Ga", 0.3333, 0.5, 0.416], ["Ga", 0.5, 0.8333, 0.416], ["Ga", 0.5, 0.3333, 0.416], ["Ga", 0.6667, 0.6667, 0.416], ["Ga", 0.8333, 1.0, 0.416], ["Ga", 0.6667, 0.1667, 0.416], ["Ga", 0.8333, 0.5, 0.416], ["Ga", 0.0, 0.8333, 0.416], ["Ga", 1.0, 0.3333, 0.416], ["N", 0.0, 0.5, 0.4029], ["N", 0.1667, 0.8333, 0.4029], ["N", 0.0, 0.0, 0.4029], ["N", 0.1667, 0.3333, 0.4029], ["N", 0.3333, 0.6667, 0.4029], ["N", 0.3333, 0.1667, 0.4029], ["N", 0.5, 0.5, 0.4029], ["N", 0.6667, 0.8333, 0.4029], ["N", 0.5, 0.0, 0.4029], ["N", 0.6667, 0.3333, 0.4029], ["N", 0.8333, 0.6667, 0.4029], ["N", 0.8333, 0.1667, 0.4029], ["Ga", 0.0, 0.5, 0.3627], ["Ga", 0.1667, 0.8333, 0.3627], ["Ga", 0.0, 0.0, 0.3627], ["Ga", 0.1667, 0.3333, 0.3627], ["Ga", 0.3333, 0.6667, 0.3627], ["Ga", 0.3333, 0.1667, 0.3627], ["Ga", 0.5, 0.5, 0.3627], ["Ga", 0.6667, 0.8333, 0.3627], ["Ga", 0.5, 0.0, 0.3627], ["Ga", 0.6667, 0.3333, 0.3627], ["Ga", 0.8333, 0.6667, 0.3627], ["Ga", 0.8333, 0.1667, 0.3627], ["N", 0.1667, 0.6667, 0.3495], ["N", 0.3333, 1.0, 0.3495], ["N", 0.1667, 0.1667, 0.3495], ["N", 0.3333, 0.5, 0.3495], ["N", 0.5, 0.8333, 0.3495], ["N", 0.5, 0.3333, 0.3495], ["N", 0.6667, 0.6667, 0.3495], ["N", 0.8333, 1.0, 0.3495], ["N", 0.6667, 0.1667, 0.3495], ["N", 0.8333, 0.5, 0.3495], ["N", 0.0, 0.8333, 0.3495], ["N", 1.0, 0.3333, 0.3495], ["H", 0.3333, 1.0, 0.3286], ["H", 0.1667, 0.1667, 0.3286], ["H", 0.3333, 0.5, 0.3286], ["H", 0.5, 0.8333, 0.3286], ["H", 0.6667, 0.6667, 0.3286], ["H", 0.6667, 0.1667, 0.3286], ["H", 0.8333, 0.5, 0.3286], ["H", 0.0, 0.8333, 0.3286], ["H", 1.0, 0.3333, 0.3286], ["Ga", 0.0002, 0.5031, 0.0001], ["Ga", 0.1651, 0.8354, 0.0029], ["Ga", 0.0002, 0.0007, 0.0], ["Ga", 0.1678, 0.3338, 0.9993], ["Ga", 0.3265, 0.6635, 0.9992], ["Ga", 0.3321, 0.1691, 0.9986], ["Ga", 0.4988, 0.4997, 0.9981], ["Ga", 0.6686, 0.8345, 0.0001], ["Ga", 0.4987, 0.999, 0.0038], ["Ga", 0.6656, 0.3294, 0.9981], ["Ga", 0.8328, 0.6692, 0.9992], ["Ga", 0.8356, 0.1648, 0.0007], ["N", 0.1644, 0.6664, 0.015], ["N", 0.3356, 0.005, 0.0133], ["N", 0.1652, 0.1654, 0.0134], ["N", 0.3346, 0.5027, 0.013], ["N", 0.4982, 0.8315, 0.0119], ["N", 0.503, 0.3336, 0.0123], ["N", 0.6646, 0.6644, 0.0127], ["N", 0.8336, 0.0003, 0.0142], ["N", 0.6658, 0.1655, 0.0131], ["N", 0.8297, 0.4993, 0.0116], ["N", 0.9966, 0.8322, 0.014], ["N", 0.0011, 0.3362, 0.0124], ["Ga", 0.1664, 0.666, 0.0539], ["Ga", 0.3333, 0.0017, 0.0537], ["Ga", 0.1662, 0.1664, 0.053], ["Ga", 0.3338, 0.5003, 0.0527], ["Ga", 0.4996, 0.8317, 0.0532], ["Ga", 0.5007, 0.3338, 0.0523], ["Ga", 0.666, 0.6654, 0.0527], ["Ga", 0.8339, 0.0, 0.0535], ["Ga", 0.6674, 0.1678, 0.0535], ["Ga", 0.8327, 0.5003, 0.0525], ["Ga", 0.9986, 0.8331, 0.0535], ["Ga", 0.0013, 0.3343, 0.0528], ["N", 0.0, 0.5, 0.0664], ["N", 0.1667, 0.8333, 0.0664], ["N", 0.0, 0.0, 0.0664], ["N", 0.1667, 0.3333, 0.0664], ["N", 0.3333, 0.6667, 0.0664], ["N", 0.3333, 0.1667, 0.0664], ["N", 0.5, 0.5, 0.0664], ["N", 0.6667, 0.8333, 0.0664], ["N", 0.5, 0.0, 0.0664], ["N", 0.6667, 0.3333, 0.0664], ["N", 0.8333, 0.6667, 0.0664], ["N", 0.8333, 0.1667, 0.0664], ["Ga", 0.0, 0.5, 0.1066], ["Ga", 0.1667, 0.8333, 0.1066], ["Ga", 0.0, 0.0, 0.1066], ["Ga", 0.1667, 0.3333, 0.1066], ["Ga", 0.3333, 0.6667, 0.1066], ["Ga", 0.3333, 0.1667, 0.1066], ["Ga", 0.5, 0.5, 0.1066], ["Ga", 0.6667, 0.8333, 0.1066], ["Ga", 0.5, 0.0, 0.1066], ["Ga", 0.6667, 0.3333, 0.1066], ["Ga", 0.8333, 0.6667, 0.1066], ["Ga", 0.8333, 0.1667, 0.1066], ["N", 0.1667, 0.6667, 0.1198], ["N", 0.3333, 1.0, 0.1198], ["N", 0.1667, 0.1667, 0.1198], ["N", 0.3333, 0.5, 0.1198], ["N", 0.5, 0.8333, 0.1198], ["N", 0.5, 0.3333, 0.1198], ["N", 0.6667, 0.6667, 0.1198], ["N", 0.8333, 1.0, 0.1198], ["N", 0.6667, 0.1667, 0.1198], ["N", 0.8333, 0.5, 0.1198], ["N", 0.0, 0.8333, 0.1198], ["N", 1.0, 0.3333, 0.1198], ["Ga", 0.1667, 0.6667, 0.1599], ["Ga", 0.3333, 1.0, 0.1599], ["Ga", 0.1667, 0.1667, 0.1599], ["Ga", 0.3333, 0.5, 0.1599], ["Ga", 0.5, 0.8333, 0.1599], ["Ga", 0.5, 0.3333, 0.1599], ["Ga", 0.6667, 0.6667, 0.1599], ["Ga", 0.8333, 1.0, 0.1599], ["Ga", 0.6667, 0.1667, 0.1599], ["Ga", 0.8333, 0.5, 0.1599], ["Ga", 0.0, 0.8333, 0.1599], ["Ga", 1.0, 0.3333, 0.1599], ["N", 0.0, 0.5, 0.1731], ["N", 0.1667, 0.8333, 0.1731], ["N", 0.0, 0.0, 0.1731], ["N", 0.1667, 0.3333, 0.1731], ["N", 0.3333, 0.6667, 0.1731], ["N", 0.3333, 0.1667, 0.1731], ["N", 0.5, 0.5, 0.1731], ["N", 0.6667, 0.8333, 0.1731], ["N", 0.5, 0.0, 0.1731], ["N", 0.6667, 0.3333, 0.1731], ["N", 0.8333, 0.6667, 0.1731], ["N", 0.8333, 0.1667, 0.1731], ["Ga", 0.0, 0.5, 0.2132], ["Ga", 0.1667, 0.8333, 0.2132], ["Ga", 0.0, 0.0, 0.2132], ["Ga", 0.1667, 0.3333, 0.2132], ["Ga", 0.3333, 0.6667, 0.2132], ["Ga", 0.3333, 0.1667, 0.2132], ["Ga", 0.5, 0.5, 0.2132], ["Ga", 0.6667, 0.8333, 0.2132], ["Ga", 0.5, 0.0, 0.2132], ["Ga", 0.6667, 0.3333, 0.2132], ["Ga", 0.8333, 0.6667, 0.2132], ["Ga", 0.8333, 0.1667, 0.2132], ["N", 0.1667, 0.6667, 0.2264], ["N", 0.3333, 1.0, 0.2264], ["N", 0.1667, 0.1667, 0.2264], ["N", 0.3333, 0.5, 0.2264], ["N", 0.5, 0.8333, 0.2264], ["N", 0.5, 0.3333, 0.2264], ["N", 0.6667, 0.6667, 0.2264], ["N", 0.8333, 1.0, 0.2264], ["N", 0.6667, 0.1667, 0.2264], ["N", 0.8333, 0.5, 0.2264], ["N", 0.0, 0.8333, 0.2264], ["N", 1.0, 0.3333, 0.2264], ["H", 0.3333, 1.0, 0.2473], ["H", 0.1667, 0.1667, 0.2473], ["H", 0.3333, 0.5, 0.2473], ["H", 0.5, 0.8333, 0.2473], ["H", 0.6667, 0.6667, 0.2473], ["H", 0.6667, 0.1667, 0.2473], ["H", 0.8333, 0.5, 0.2473], ["H", 0.0, 0.8333, 0.2473], ["H", 1.0, 0.3333, 0.2473], ["O", 0.9827, 0.4734, 0.6124], ["O", 0.9763, 0.3435, 0.7284], ["O", 0.17, 0.4757, 0.7643], ["O", 0.688, 0.0238, 0.7937], ["O", 0.6733, 0.7358, 0.8238], ["Si", 0.8862, 0.6209, 0.6654], ["O", 0.8871, 0.2028, 0.6159], ["O", 0.4235, 0.9379, 0.6556], ["O", 0.286, 0.6687, 0.963], ["O", 0.8332, 0.855, 0.9181], ["O", 0.0149, 0.6031, 0.6734], ["Nd", 0.4981, 0.4096, 0.7717], ["O", 0.1827, 0.8862, 0.6142], ["O", 0.3732, 0.1836, 0.7769], ["Si", 0.1329, 0.5579, 0.6705], ["O", 0.5333, 0.9859, 0.7515], ["Si", 0.4355, 0.9808, 0.6887], ["Si", 0.5546, 0.6469, 0.7217], ["Si", 0.5139, 0.9019, 0.9203], ["O", 0.1935, 0.333, 0.9629], ["Si", 0.3643, 0.2009, 0.6732], ["O", 0.9483, 0.6628, 0.7355], ["O", 0.3712, 0.4249, 0.8099], ["O", 0.0099, 0.5502, 0.9625], ["O", 0.9233, 0.7086, 0.7879], ["O", 0.6588, 0.5048, 0.8028], ["O", 0.7668, 0.841, 0.6531], ["O", 0.099, 0.5584, 0.8351], ["Si", 0.3615, 0.1054, 0.8057], ["Si", 0.8738, 0.8387, 0.631], ["O", 0.7872, 0.7837, 0.602], ["O", 0.51, 0.7612, 0.6425], ["Si", 0.5991, 0.7819, 0.8464], ["Si", 0.7573, 0.9022, 0.8957], ["O", 0.3174, 0.329, 0.9175], ["O", 0.1753, 0.8338, 0.9662], ["Si", 0.8016, 0.3241, 0.8867], ["O", 0.5572, 0.4976, 0.8509], ["O", 0.6301, 0.4409, 0.6051], ["Nd", 0.2793, 0.5764, 0.8082], ["O", 0.2902, 0.1603, 0.6089], ["O", 0.2273, 0.0646, 0.6579], ["O", 0.4805, 0.2971, 0.6492], ["Si", 0.8325, 0.841, 0.9517], ["Si", 0.7182, 0.1836, 0.9458], ["O", 0.4755, 0.4698, 0.9609], ["O", 0.5627, 0.6608, 0.6885], ["O", 0.9529, 0.4724, 0.8842], ["O", 0.2401, 0.6604, 0.6463], ["O", 0.4175, 0.5233, 0.7359], ["Si", 0.9959, 0.3849, 0.7597], ["Si", 0.1895, 0.0245, 0.6266], ["Nd", 0.8359, 0.5191, 0.9291], ["Si", 0.6079, 0.441, 0.639], ["O", 0.3861, 0.9118, 0.9052], ["Si", 0.6971, 0.5991, 0.8299], ["O", 0.5668, 0.0314, 0.9447], ["O", 0.2013, 0.5081, 0.8823], ["O", 0.693, 0.8335, 0.9634], ["Nd", 0.4146, 0.5546, 0.8915], ["O", 0.0717, 0.1388, 0.7348], ["O", 0.895, 0.8721, 0.7297], ["Nd", 0.0583, 0.7661, 0.8247], ["O", 0.6963, 0.3114, 0.9599], ["O", 0.9034, 0.1191, 0.8262], ["Nd", 0.1841, 0.351, 0.7173], ["O", 0.1666, 0.734, 0.8717], ["O", 0.8258, 0.1614, 0.9639], ["O", 0.7001, 0.384, 0.8937], ["Nd", 0.2953, 0.7151, 0.7399], ["Si", 0.806, 0.0838, 0.8527], ["Si", 0.8565, 0.1004, 0.7936], ["O", 0.1745, 0.9528, 0.8948], ["O", 0.8275, 0.6898, 0.9596], ["Si", 0.4168, 0.3649, 0.8367], ["O", 0.1292, 0.709, 0.9214], ["Si", 0.5253, 0.9544, 0.7851], ["O", 0.8819, 0.0318, 0.8768], ["O", 0.2132, 0.9949, 0.8187], ["O", 0.1531, 0.7188, 0.7733], ["Si", 0.9237, 0.0177, 0.7435], ["O", 0.1601, 0.371, 0.6122], ["O", 0.4403, 0.2364, 0.8283], ["O", 0.3897, 0.8253, 0.6054], ["O", 0.5831, 0.5742, 0.6403], ["O", 0.5882, 0.0037, 0.6989], ["O", 0.3315, 0.1913, 0.9618], ["O", 0.9256, 0.7321, 0.6396], ["O", 0.7502, 0.477, 0.6551], ["Si", 0.605, 0.7094, 0.6575], ["O", 0.9323, 0.2555, 0.7816], ["Si", 0.0177, 0.357, 0.6255], ["O", 0.5585, 0.7913, 0.7308], ["Si", 0.2195, 0.837, 0.8986], ["O", 0.2997, 0.3173, 0.8608], ["O", 0.8437, 0.6577, 0.8452], ["Si", 0.6274, 0.9639, 0.7282], ["O", 0.3171, 0.2913, 0.6898], ["O", 0.0164, 0.9868, 0.6196], ["O", 0.0526, 0.3966, 0.6578], ["O", 0.3144, 0.8595, 0.7059], ["O", 0.4321, 0.7847, 0.7867], ["Nd", 0.1673, 0.1485, 0.8896], ["Si", 0.1603, 0.6927, 0.9537], ["O", 0.44, 0.1295, 0.6898], ["Si", 0.3299, 0.3303, 0.9508], ["O", 0.6819, 0.6231, 0.7327], ["Si", 0.985, 0.6429, 0.7674], ["O", 0.4335, 0.6829, 0.848], ["O", 0.6534, 0.9492, 0.847], ["O", 0.8054, 0.2604, 0.9177], ["O", 0.8444, 0.6895, 0.69], ["O", 0.9248, 0.4756, 0.7701], ["O", 0.2135, 0.5661, 0.6981], ["O", 0.9748, 0.9697, 0.9633], ["O", 0.6693, 0.9755, 0.9052], ["O", 0.7915, 0.2146, 0.8636], ["Si", 0.3853, 0.7977, 0.6393], ["O", 0.4694, 0.7411, 0.9209], ["Si", 0.1074, 0.562, 0.8683], ["Si", 0.8486, 0.7147, 0.723], ["O", 0.6595, 0.7641, 0.8773], ["O", 0.4572, 0.0292, 0.8022], ["O", 0.7912, 0.0358, 0.7327], ["O", 0.9039, 0.0044, 0.777]]}, "definitions": "The barrier for holes is the channel's valence edge less the insulator's, and that for electrons is the insulator's conduction edge less the channel's. By our own rule, the glass's valence edge passes over one filled level for every 20 anions, which in oxides usually puts it 0.2 to 0.7 eV under the highest, and with nitrogen can put it further. Its conduction edge passes over up to as many empty levels that are spread over fewer than ten atoms.", "run_times": ["r²SCAN and HSE06 on the channel's crystal in our DFT code (4 atoms): 11 s on 16 vCPUs (Intel Xeon).", "melt, quench and vibrations of the glass with PET-MAD, 6 runs (116 atoms): 2,160 to 2,812 s each on 4 vCPUs (AMD EPYC).", "r²SCAN relaxation of the glass in our DFT code, 6 runs (116 atoms): 204 to 504 s each on 16 vCPUs (AMD EPYC, Intel Xeon).", "levels of the glass in our DFT code, once with HSE06 and twice with dielectric-dependent PBE0, 6 runs (116 atoms): 212 to 333 s each on 16 vCPUs (AMD EPYC).", "melt and quench of the insulator on the channel with PET-MAD, 10 runs (293 atoms): 1,162 to 1,836 s each on 16 vCPUs (AMD EPYC).", "r²SCAN relaxation of the stack in our DFT code, 10 runs (383 atoms): 676 to 1,951 s each on 16 vCPUs (Intel Xeon)."]}